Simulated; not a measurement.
{"what": "The passage of one Bi atom through monolayer 1T-PtS₂ with no defect.", "series": ["Metals through monolayer 1T-PtS₂ with no defect (the metal changes)", "Bi through openings in monolayer 1T-PtS₂ (the opening changes)", "Bi through sheets with no defect (the sheet changes)"], "method": "Plane-wave PAW DFT in our DFT code, with a smooth cutoff about 570 eV, Gaussian smearing of 0.01 eV, a dipole correction and a search for lower electronic states at each minimum and top. Structures, and every value that names no other method, are from r²SCAN+rVV10 on Γ alone, at its own lattice constant. The values of HSE06+rVV10, rev-vdW-DF2, RPBE are single points at those structures, and not their own minima or saddles. HSE06's rVV10 has our DFT code's own fitted damping. RPBE has no dispersion. Each value under energies includes the change that r²SCAN+rVV10 gave on a Γ-centred 3×3 k-mesh. The periodic cell is neutral, with one guest, and the sheet free-standing, with no substrate, metal film or field. Energies are static, with no zero-point or thermal terms, and with collinear spin and no spin–orbit coupling.", "search": "The learned potential PET-MAD-S 1.6 proposed the structures: it dropped the atom on up to ten spots of each face (or of one, where they're alike) and put it at 16 random places in the sheet, all within 2.4 Å of the cell's middle, and relaxed 4 ways through, of which 2 had their minima relaxed in DFT. The minima and tops given here were then relaxed in r²SCAN+rVV10, with every atom free and the cell fixed, the tops by a climbing elastic band. The atom was also dropped on any of the usual sites that those lacked in r²SCAN+rVV10 itself. The path is the lowest over all those hops, which may be joined through copies by symmetry. Hops that looked far lower than the highest weren't climbed. No path was tried on which the atom stays behind in place of one of the sheet's, so a lower route may exist.", "lab_check": "The barriers are unchecked, as we found no measured one for a metal's passage through a known opening. Against related measurements, mostly on supported sheets or bulk crystals, r²SCAN+rVV10 missed two of our marks. Taking a top under the free atom's energy plus 0.3 eV as passable, it gave 4 of 5 reported outcomes (3 of them inferred with DFT's help), but not the only one that was blocked, Au at bilayer silica. For K on graphene it gave a binding 46% (0.46 eV) stronger, and a height just over 7% lower, than those on graphite, against marks of 25% and 7%. It met our marks on 6 bond lengths in graphene's holes (1.2% off on average; 4 are EXAFS fits of N-doped carbon powders) and on adatoms' sites and magnetism (5 of 6 right, but not Co's site).", "known_errors": "The search can miss a lower path or minimum. A second one, with other random starts and twice the effort, moved 5 of 58 random cases' barriers by over 0.1 eV: one down by 0.4 eV (53%), and four up by 8 to 14%. Another learned potential led DFT to a barrier over 0.1 eV lower in 2 of 27 (by 4 to 5%), and to such a deeper minimum in 1 of 28 (by 7% of its binding). Cells about twice as large moved 10 barriers by 0.05 eV on average (1.5% of their mean, but 45% of the smallest), and their binding energies by up to 7%, though the cases that depend most on the k-mesh weren't among them. In 4 cases VASP, on the same structures, differed by up to 0.02 eV in the barrier (at most 8%) and up to 0.13 eV in the binding energy (29% of that one).", "definitions": "A minimum counts if the guest has pulled none of the sheet's atoms from its place, or else only where no other was found. A landing is the lowest such one that an atom dropped from that side relaxed into, which can lie within the sheet, or at which the proposed paths stopped at over 1.8 Å from the middle on that side, if the way from there has the same top. A barrier is the path's top over that landing, so it leaves out the energy to get away again afterwards. The binding energy is the free atom's and the empty sheet's, less that of the deepest minimum that counts, which needn't lie on the path. A height is over the sheet's middle plane, as that lies about the atom. The solid metal is rhombohedral Bi.", "doubts": ["Some of these results are doubtful; see the notes after them."], "empty_sheet": {"cell": "Pt16S32", "unstrained_lattice_constant_A": 3.524, "faces_are_alike": true, "widest_straight_channel_radius_to_the_nuclei_A": 1.16, "cell_moment_muB": {"r²SCAN+rVV10": 0.0, "HSE06+rVV10": 0.0, "rev-vdW-DF2": 0.0, "RPBE": 0.0}, "highest_filled_and_lowest_empty_level_from_the_upper_vacuum_eV": {"r²SCAN+rVV10": [-6.82, -4.58], "HSE06+rVV10": [-7.11, -4.36]}}, "free_atom_moment_muB": {"r²SCAN+rVV10": 3.0, "HSE06+rVV10": 3.0, "rev-vdW-DF2": 3.0, "RPBE": 3.0}, "energies": {"barrier_from_above_eV": {"r²SCAN+rVV10": 2.95, "HSE06+rVV10": 3.14, "rev-vdW-DF2": 2.64, "RPBE": 2.4}, "binding_energy_eV": {"r²SCAN+rVV10": 0.68, "HSE06+rVV10": 0.89, "rev-vdW-DF2": 0.97, "RPBE": 0.08}, "top_over_the_free_atom_eV": {"r²SCAN+rVV10": 2.28, "HSE06+rVV10": 2.25, "rev-vdW-DF2": 1.67, "RPBE": 2.32}, "deepest_minimum_over_the_solid_metal_eV": {"r²SCAN+rVV10": 1.87}, "top_over_the_solid_metal_eV": {"r²SCAN+rVV10": 4.82}}, "rates": {"about": "log₁₀ of the passages a second of an atom at the upper landing, by Arrhenius's law with an assumed, and not calculated, attempt frequency of 10¹³ per second. It leaves out getting away on the far side, and the atom's leaving by easier ways.", "at_100_C": {"r²SCAN+rVV10": -26.8, "HSE06+rVV10": -29.4, "rev-vdW-DF2": -22.7, "RPBE": -19.4, "spread_in_decades": 10.0}, "at_400_C": {"r²SCAN+rVV10": -9.1, "HSE06+rVV10": -10.5, "rev-vdW-DF2": -6.8, "RPBE": -5.0, "spread_in_decades": 5.5}}, "landing_from_above": {"height_A": 2.54, "nearest_neighbours_A": {"S": [2.5], "Pt": [2.71]}, "guest_hirshfeld_moment_muB": 0.54, "guest_bader_charge_e": 0.85, "sheet_bonds_opened": ["Pt–S from 2.39 to 3.49 Å"], "largest_move_of_a_sheet_atom_A": 0.99, "cell_moment_muB": {"r²SCAN+rVV10": 1.0, "HSE06+rVV10": 1.0, "rev-vdW-DF2": 1.0, "RPBE": 1.0}, "highest_filled_and_lowest_empty_level_from_the_upper_vacuum_eV": {"r²SCAN+rVV10": [-5.4, -4.75], "HSE06+rVV10": [-5.59, -4.6]}}, "top_of_the_path": {"nearest_neighbours_A": {"S": [2.6, 2.61, 2.72], "Pt": [2.71]}, "guest_hirshfeld_moment_muB": 0.0, "guest_bader_charge_e": 1.27, "sheet_bonds_opened": ["Pt–S from 2.39 to 4.61 Å", "Pt–S from 2.39 to 4.51 Å", "Pt–S from 2.39 to 3.35 Å", "Pt–S from 2.39 to 3.81 Å", "Pt–S from 2.39 to 3.56 Å"], "largest_move_of_a_sheet_atom_A": 1.87, "cell_moment_muB": {"r²SCAN+rVV10": 1.0, "HSE06+rVV10": 1.0, "rev-vdW-DF2": 1.0, "RPBE": 1.0}, "highest_filled_and_lowest_empty_level_from_the_upper_vacuum_eV": {"r²SCAN+rVV10": [-5.73, -5.36], "HSE06+rVV10": [-6.1, -5.08]}, "energy_of_bending_the_sheet_alone_eV": 6.91}, "path": {"about": "From above to below, in r²SCAN+rVV10, without the finer mesh. Energies count from the landing from above, and the images' include the smearing's entropy.", "steps": [{"minimum_eV": 0.0, "height_A": 2.54, "nearest_neighbours_A": {"S": [2.5], "Pt": [2.71]}}, {"hop": "not climbed, as it looked far lower than the highest"}, {"minimum_eV": 0.16, "height_A": 3.23, "nearest_neighbours_A": {"S": [2.61, 2.63]}}, {"hop": "a copy of another by symmetry", "top_eV": 2.85, "images_height_A": [3.23, 2.49, 2.1, 0.99, 0.05, -1.17, -2.18, -2.06, -2.54], "images_eV": [0.16, 0.2, 0.64, 2.85, 2.64, 2.6, 1.92, 0.36, 0.0], "images_cell_moment_muB": [1.0, 1.0, 1.0, 1.0, 1.0, 3.0, 1.0, 1.0, 1.0]}, {"minimum_eV": 0.0, "height_A": -2.54, "nearest_neighbours_A": {"S": [2.5], "Pt": [2.71]}}], "higher_paths_tops_eV": [3.38]}, "structures": {"about": "Cartesian positions in Å, from r²SCAN+rVV10, of the guest and of 24 of the sheet's atoms about its way.", "cell": [[14.094, 0.0, 0.0], [-7.047, 12.206, 0.0], [0.0, 0.0, 16.0]], "empty": ["Pt -0.88 1.53 0.00", "S 0.88 0.51 1.25", "S -0.88 -0.51 -1.25", "S -0.88 3.56 1.25", "S -2.64 2.54 -1.25", "Pt 2.64 -4.58 0.00", "Pt 0.88 -1.53 0.00", "S 2.64 -2.54 1.25", "S 0.88 -3.56 -1.25", "Pt 2.64 1.53 0.00", "S 4.40 0.51 1.25", "S 2.64 -0.51 -1.25", "S 2.64 3.56 1.25", "S 0.88 2.54 -1.25", "Pt 4.40 -1.53 0.00", "S 4.40 -3.56 -1.25", "S 4.40 2.54 -1.25", "S -2.64 0.51 1.25", "S -4.40 -0.51 -1.25", "Pt -0.88 -4.58 0.00", "S 0.88 -5.59 1.25", "Pt -2.64 -1.53 0.00", "S -0.88 -2.54 1.25", "S -2.64 -3.56 -1.25"], "landing_from_above": ["Bi -2.13 -1.82 2.70", "Pt -0.89 1.51 0.05", "S 0.89 0.51 1.33", "S -0.91 -0.62 -1.02", "S -0.89 3.58 1.24", "S -2.62 2.52 -1.28", "Pt 2.69 -4.60 0.00", "Pt 0.95 -1.57 0.14", "S 2.79 -2.58 1.27", "S 0.90 -3.57 -1.16", "Pt 2.62 1.54 0.00", "S 4.41 0.51 1.19", "S 2.56 -0.50 -1.25", "S 2.63 3.56 1.26", "S 0.84 2.52 -1.22", "Pt 4.40 -1.51 -0.09", "S 4.41 -3.57 -1.30", "S 4.34 2.58 -1.29", "S -2.77 0.65 1.26", "S -4.56 -0.42 -1.46", "Pt -0.81 -4.61 0.14", "S 0.99 -5.70 1.27", "Pt -2.81 -1.43 0.10", "S -0.13 -2.97 1.74", "S -2.56 -3.48 -1.02"], "top_of_the_path": ["Bi 1.28 -1.24 0.71", "Pt -0.88 1.62 0.09", "S 0.82 1.10 1.75", "S -1.22 -0.16 -1.55", "S -0.87 3.62 1.35", "S -2.62 2.57 -1.22", "Pt 2.72 -4.63 0.06", "Pt 0.26 -1.88 -1.73", "S 3.09 -2.85 1.66", "S 0.99 -4.02 -1.52", "Pt 2.66 1.61 0.28", "S 4.42 0.49 1.39", "S 2.13 -0.99 -2.45", "S 2.68 3.79 1.45", "S 0.95 2.57 -1.08", "Pt 4.47 -1.56 0.18", "S 4.46 -3.54 -1.15", "S 4.34 2.48 -1.10", "S -2.65 0.51 1.24", "S -4.44 -0.48 -1.27", "Pt -0.84 -4.60 -0.07", "S 0.89 -5.60 1.24", "Pt -2.63 -1.48 -0.08", "S -1.00 -2.61 1.29", "S -2.62 -3.55 -1.32"]}, "notes_on_the_results": {"doubts": ["The finer k-mesh moved r²SCAN+rVV10's binding energy from 0.89 to 0.68 eV, so it probably depends on the cell's size too."]}, "run_times": ["relaxation with r²SCAN+rVV10 in our DFT code (3 atoms): 8 s on 8 vCPUs (AMD EPYC).", "starting structures, relaxed by the learned potential PET-MAD-S 1.6 (48 atoms): 29 s on 4 vCPUs (AMD EPYC).", "r²SCAN+rVV10 relaxations in our DFT code, with searches for lower electronic states, 18 runs (48 to 49 atoms): 41 to 514 s each on 16 vCPUs (AMD EPYC, AMD EPYC 9755, Intel Xeon).", "a search for resting places and paths, by the learned potential PET-MAD-S 1.6 (49 atoms): 630 s on 8 vCPUs (AMD EPYC).", "r²SCAN+rVV10 climbing elastic band in our DFT code, with a search for lower electronic states at its top, 3 runs (49 atoms): 683 to 3,308 s each on 16 vCPUs (AMD EPYC, Intel Xeon).", "single points in our DFT code, with searches for lower electronic states, by r²SCAN+rVV10, rev-vdW-DF2, RPBE, 4 runs (1 to 49 atoms): 103 to 878 s each on 16 vCPUs (AMD EPYC, Intel Xeon).", "HSE06+rVV10 single point in our DFT code, started from r²SCAN+rVV10's, with searches for lower electronic states, 2 runs (49 atoms): 721 to 2,359 s each on 16 vCPUs (Intel Xeon).", "single points in our DFT code, with searches for lower electronic states, by r²SCAN+rVV10 (48 atoms): 210 s on 16 vCPUs (Intel Xeon).", "HSE06+rVV10 single point in our DFT code, started from r²SCAN+rVV10's, with searches for lower electronic states (1 atoms): 13 s on one H200.", "HSE06+rVV10 single point in our DFT code, started from r²SCAN+rVV10's, with searches for lower electronic states (48 atoms): 26 s on one H100.", "r²SCAN+rVV10 relaxation of the solid metal in our DFT code (2 atoms): 45 s on 8 vCPUs (Intel Xeon)."]}